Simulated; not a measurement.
{"formula": "MgScHf2N4", "space_group": "Imma", "property": "electric field gradients and quadrupole couplings", "method": {"name": "r²SCAN", "program": "dft", "known_error": "In our tests on 74 crystals, 83 quadrupole couplings of various elements lay typically 10% from the measured ones, and within 25% four times in five, though small ones can be far off."}, "notes": ["The gradients are for atoms at rest. Vzz is the tensor's principal value of largest size. A coupling is the size of eQVzz/h, for the isotope's tabulated quadrupole moment Q (Stone, IAEA, INDC(NDS)-0833, 2021). A site's number counts its element's sites in the structure's order.", "Spin–orbit coupling is left out, which can move the gradients at and beside Hf. In our tests it moved some heavy elements' by next to nothing, and Bi's in Bi₂Se₃ by over half."], "caution": "Some of these results are doubtful; see the notes after them.", "values": {"sites": {"Mg": {"Vzz_1e21_V_per_m2": 0.03}, "Sc": {"Vzz_1e21_V_per_m2": 0.26, "asymmetry": 0.5, "Vzz_axis": "at 79° to its shortest bond (to N)", "isotope": "45Sc", "quadrupole_coupling_size_MHz": 1.38, "highest_NQR_line_MHz": 0.288}, "Hf1": {"Vzz_1e21_V_per_m2": -1.43, "asymmetry": 0.57, "isotope": "177Hf", "quadrupole_coupling_size_MHz": 117, "highest_NQR_line_MHz": 24.2}, "Hf2": {"Vzz_1e21_V_per_m2": -0.66, "asymmetry": 0.27, "isotope": "177Hf", "quadrupole_coupling_size_MHz": 53.9, "highest_NQR_line_MHz": 11.5}, "N1": {"Vzz_1e21_V_per_m2": 0.34, "asymmetry": 0.16, "isotope": "14N", "quadrupole_coupling_size_MHz": 0.168, "highest_NQR_line_MHz": 0.133}, "N2": {"Vzz_1e21_V_per_m2": -0.32, "asymmetry": 0.23, "isotope": "14N", "quadrupole_coupling_size_MHz": 0.156, "highest_NQR_line_MHz": 0.126}}}, "structure": {"cell": {"a": 6.344, "b": 6.357, "c": 8.979}, "sites": [["Mg", "4a", 0, 0, 0], ["Sc", "4c", 0.25, 0.25, 0.25], ["Hf", "4b", 0, 0, 0.5], ["Hf", "4d", 0.25, 0.25, 0.75], ["N", "8h", 0, 0.0037, 0.7477], ["N", "8i", 0.2439, 0.25, 0.5026]], "relaxed_in": "r²SCAN", "starting_structure": "a calculated one from the Alexandria database"}, "ground_state": {"method": "r²SCAN", "program": "dft", "energy_above_hull_meV_per_atom": 13, "magnetic_order": "none"}, "notes_on_the_results": {"notes": ["At Sc, a coarser mesh of k-points changes the gradient by 6%.", "At Mg, Hf1, Hf2, N1 and N2, a coarser mesh of k-points may change the gradient by up to a quarter, or by 0.04 × 10²¹ V/m² where it is small.", "At Mg the asymmetry comes out as 0.67, and 25Mg's coupling and highest NQR line as 0.136 and 0.038 MHz. Only Vzz is given as a value, and it shows only that the gradient is near zero, since in a metal so small a one may be mostly the k-mesh's noise."]}, "run_times": {"this_property": ["r²SCAN single point with electric field gradients, 2 runs (16 atoms): 20 s (8×8×8 k-mesh) and 27 s (10×10×10 k-mesh) on 16 vCPUs (Intel Xeon)."]}}